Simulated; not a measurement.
{"formula": "Zr2SiSb3", "space_group": "P-4m2", "property": "relaxed structure and formation energy", "method": {"name": "r²SCAN", "program": "dft", "known_error": "On compounds other than oxides and halides in our tests, it missed measured formation enthalpies by 0.06 eV per atom and volumes by 1.6% on average. Its competing phases and elements may have used any of our builds. Put on one zero, their energies agreed within 0.13 meV per atom in nine of ten, but about one magnetic run in fifty ended in another state."}, "notes": ["A learned potential took the relaxation's first steps, and DFT finished it. No distortion of lower symmetry was looked for, except any that an order of spins or orbitals brings, so the crystal may be unstable against one.", "The values with spin–orbit coupling rest on a further run, with no atom moved. All the others leave it out.", "The hull is built from a list of measured and predicted phases of these elements, in the same method. Most of those were relaxed by a learned potential and then loosely by DFT, which in a few left the potential's cell as it was.", "In our tests the cohesive energies of 22 transition metals missed by 0.4 eV per atom on average, and a compound carries its elements' errors in proportion.", "The states at the Fermi level are averaged over about 0.1 eV.", "A label such as Sb1 counts that element's sites, in the structure's order.", "The formation energy is relative to ω-Zr (lower in r²SCAN than its usual form), diamond Si and rhombohedral Sb.", "Our list of phases has no other structure of this formula, so none was compared."], "values": {"formation_energy_eV_per_atom": -0.632, "energy_above_hull_meV_per_atom": 13, "cohesive_energy_eV_per_atom": 4.58, "band_gap_eV": 0.0, "states_at_fermi_level_per_eV_per_atom": 0.27, "unenhanced_sommerfeld_coefficient_mJ_per_K2_per_mol_of_atoms": 0.63, "density_g_per_cm3": 7.18, "volume_Å3_per_atom": 22.19, "magnetic_order": "none", "formation_energy_with_spin_orbit_eV_per_atom": -0.634, "band_gap_with_spin_orbit_eV": 0.0, "states_at_fermi_level_with_spin_orbit_per_eV_per_atom": 0.27, "dimensions_of_bonding": 3, "is_polar": false, "nearest_neighbours_Å": {"Si–Sb": 2.77, "Zr–Sb": 2.95, "Zr–Si": 2.95}, "neighbours": {"Zr": "2 Si at 2.95 Å and 7 Sb (2 at 2.95, 4 at 3.00 and 1 at 3.12 Å)", "Si": "4 Sb at 2.77 Å and 4 Zr at 2.95 Å", "Sb1": "4 Si at 2.77 Å and 4 Zr at 2.95 Å", "Sb2": "5 Zr (4 at 3.00 and 1 at 3.12 Å) and 4 Sb at 3.39 Å"}, "shortest_distances_of_other_pairs_Å": {"Zr–Zr": 3.91, "Si–Si": 3.91}, "lowest_mixture_of_other_formulas": [{"formula": "ZrSb2", "space_group": "Pnnm", "share_of_atoms": 0.5, "formation_energy_eV_per_atom": -0.637, "structure_is_from": "the Materials Project"}, {"formula": "ZrSi", "space_group": "Cmcm", "share_of_atoms": 0.333, "formation_energy_eV_per_atom": -0.98, "structure_is_from": "the Materials Project"}, {"formula": "Sb", "share_of_atoms": 0.167}], "energy_above_that_mixture_meV_per_atom": 13}, "structure": {"cell": {"a": 3.912, "c": 8.7}, "sites": [["Zr", "2g", 0, 0.5, 0.2538], ["Si", "1a", 0, 0, 0], ["Sb", "1b", 0.5, 0.5, 0], ["Sb", "2g", 0, 0.5, 0.6129]], "relaxed_in": "r²SCAN", "before_relaxation": {"source": "a calculated one, made by putting other elements into a structure from the Materials Project or the Crystallography Open Database and relaxing it with the learned potential PET-OMat", "space_group": "P-4m2", "cell": {"a": 3.912, "c": 8.766}, "sites": [["Zr", "2g", 0, 0.5, 0.2547], ["Si", "1a", 0, 0, 0], ["Sb", "1b", 0.5, 0.5, 0], ["Sb", "2g", 0, 0.5, 0.61]]}}, "notes_on_the_results": {"notes": ["No lower state came from starting with parallel spins."]}, "run_times": {"relaxation_and_ground_state": ["r²SCAN single point, 5 runs (6 atoms): from 8 s (64 k-points, spin-polarised) to 13 s (648 k-points) on 4 vCPUs (AMD EPYC), summing to 52 s.", "r²SCAN relaxation (6 atoms, 294 k-points, 5 steps): 13 s on 4 vCPUs (AMD EPYC).", "r²SCAN single point with band energies (6 atoms, 300 k-points, bands at 164 k-points): 15 s on 4 vCPUs (AMD EPYC).", "r²SCAN single point with density of states (6 atoms, 128 k-points, 1,024-point k-mesh for the density of states): 15 s on 4 vCPUs (AMD EPYC).", "r²SCAN+SOC single point with density of states (6 atoms, 128 k-points, 1,024-point k-mesh for the density of states): 13 s on 16 vCPUs (AMD EPYC).", "Together these used 9.8 vCPU-minutes."]}}